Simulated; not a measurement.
{"formula": "RuPS", "space_group": "P2_1/c", "property": "effective masses", "method": {"name": "r²SCAN without spin–orbit coupling or phonons, as the bare bands' conductivity masses, averaged over each edge's carriers at 300 K", "program": "The DFT code and BoltzTraP2 26.3.1", "known_error": "We have no test on the edges of a gap that may lie between d levels, whose masses depend strongly on the functional."}, "notes": ["A carrier's mass is the harmonic mean over directions.", "The distance to the next band is the least at one k-point, among the states within 0.1 eV of the edge.", "Coordinates of k are in the reciprocal axes of the conventional cell."], "caution": "Some of these results are doubtful; see the notes after them.", "values": {"electron_mass_mₑ": 1.3, "electron_masses_by_direction_mₑ": {"at 18° from the normal to the bc plane": 0.7, "at 18° from c": 2.0, "along b": 2.9}, "electron_density_of_states_mass_mₑ": 2.4, "effective_density_of_conduction_states_at_300_K_per_cm3": 9.3e+19, "conduction_bottom_at": "Γ", "distance_to_the_next_conduction_band_eV": 0.0, "hole_mass_mₑ": 0.83, "hole_masses_by_direction_mₑ": {"at 8° from a": 0.37, "along b": 1.4, "at 8° from the normal to the ab plane": 4.2}, "hole_density_of_states_mass_mₑ": 1.3, "effective_density_of_valence_states_at_300_K_per_cm3": 3.7e+19, "valence_top_at": "zone-boundary point k = (0.5, 0, 0)", "distance_to_the_next_valence_band_eV": 0.49}, "structure": {"cell": {"a": 5.747, "b": 5.773, "c": 5.812, "beta": 110.69}, "sites": [["Ru", "4e", 0.226, 0.0024, 0.2073], ["P", "4e", 0.349, 0.1217, 0.6278], ["S", "4e", 0.1645, 0.6212, 0.3091]], "relaxed_in": "r²SCAN", "starting_structure": "a calculated one from the Materials Project"}, "ground_state": {"method": "r²SCAN", "program": "dft", "energy_above_hull_meV_per_atom": 92, "magnetic_order": "none"}, "notes_on_the_results": {"notes": ["The gap of these bands, 0.69 eV, is well under HSE06's with spin–orbit coupling, 1.23, but HSE06 can overstate the gaps of such compounds, so either may be the nearer.", "The remaining notes are on the crystal's structure and ground state.", "The crystal lies 92 meV per atom above another structure of this formula, one from our own calculations in space group P2_1/c too but with its atoms arranged differently.", "At its size, the gap in r²SCAN is typically 20 to 40% too narrow, by our tests, and can be under half the real one."]}, "run_times": {"this_property": ["r²SCAN single point with band energies, 5 runs (12 atoms, 150 k-points): from 6 s (bands at 90 k-points) to 27 s (bands at 285 k-points) on 16 vCPUs, summing to 80 s.", "BoltzTraP2, band interpolation and Boltzmann transport (12 atoms, 4 bands, 595 irreducible k-points): 8 s on 4 vCPUs (AMD EPYC).", "Together these used 22 vCPU-minutes."]}}